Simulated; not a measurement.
{"material": "amorphous In₅₈Sn₃₁Si₆W₅ oxide", "family": "amorphous oxide semiconductors", "design": {"base": "In", "second": "Si", "second_percent": 6, "third": "Sn", "third_percent": 31, "fourth": "W", "fourth_percent": 5}, "nominal_atomic_percent": {"In": 21.01, "O": 63.77, "Si": 2.17, "Sn": 11.23, "W": 1.81}, "method": "One cell of this glass, which learned potentials quenched from the melt and DFT then relaxed. One cell's values scatter about the glass's. Springs kept the hot anions from pairing. So fast a quench leaves more disorder than a real glass has, and the composition may really crystallise or unmix. VASP then calculated the cells in r²SCAN+rVV10 at one k-point, without spin. A cell counts as relaxed if no force is over 0.15 eV/Å. A learned potential proposes how the ions follow a strain or a field, and directions in which it slides are pinned. That can leave one cell's modulus a fifth too high. The moduli are Voigt's averages, an upper bound. Neighbours are counted within 1.32 times the cation's usual distance to its three nearest anions, and their means are over the cations. The mean bond length averages each kind of bond's median. The formation energy is from the elements' crystals and molecules, whose runs had their own cutoff and k-meshes, with no correction. The electrons' responses are plain r²SCAN's. ε∞ is from our DFT code, by perturbation theory on a 3×3×3 mesh, with the cells as VASP had relaxed them. The ions' part of κ is VASP's, with Born charges from a finite field at one k-point. The spectrum is VASP's, of independent electrons on a 3×3×3 mesh, with the empty bands raised by HSE06's shift. Tauc's line is fitted where α is 30,000 to 200,000 per cm, and no gap is given where it ends well below the cells' lowest transitions. The index is at 633 nm, from our DFT code's ε∞, with that spectrum's dispersion.", "check_against_measurements": {"summary": "Against measurements on dense films and bulk glasses of oxides and oxynitrides, this method's mean error, and its root-mean-square error in a change, were: density 1% low and 5% (45 cases); Young's modulus 18% low and 21% (29 cases); index 1% high and 3% (34 cases); dielectric constant κ 3% low and 37% (76 cases); Tauc gap 13% low and 23% (31 cases, and 1 with no value). Over amorphous materials of all sorts, they were 1% high and 2% for 50 bond lengths, and 1% high and 13% for 53 coordination numbers. No formation energy or thermal conductivity was compared. Those cases had ε∞ from VASP's finite field at one k-point, so the index and κ with our DFT code's ε∞ haven't been compared with measurements.", "properties": {"density": {"bar": "met", "least_change_taken_as_resolved": "12%"}, "Young's modulus": {"bar": "missed, with an error in a change of 21% (23% among films), against a bar of 11% and 64% for predicting no change", "least_change_taken_as_resolved": "26%"}, "refractive index": {"bar": "missed, with an error in a change of 4.1% among films, against a bar of 3.5% and 19% for predicting no change", "least_change_taken_as_resolved": "7%"}, "dielectric constant κ": {"bar": "missed, with an error in a change of 37% (45% among films), against a bar of 15% and 90% for predicting no change", "least_change_taken_as_resolved": "57%"}, "mean bond length": {"bar": "missed, with an error in a change of 2.7% among films, against a bar of 2% and 22% for predicting no change", "least_change_taken_as_resolved": "4%"}, "mean coordination number": {"bar": "missed, with an error in a change of 13% (15% among films), against a bar of 10% and 69% for predicting no change", "least_change_taken_as_resolved": "17%"}}}, "atoms_in_the_cell": {"In": 22, "O": 66, "Si": 3, "Sn": 12, "W": 1}, "density_g_per_cm3": 6.476, "youngs_modulus_gpa": 113.633, "mean_coordination": 5.605, "mean_bond_length_angstrom": 2.092, "formation_energy_ev_per_atom": -1.889, "static_dielectric_constant": 13.892, "refractive_index": 2.091, "bulk_modulus_gpa": 97.136, "shear_modulus_gpa": 43.537, "electronic_dielectric_constant": 4.169, "hse06_gap_between_levels_at_gamma_ev": 2.645, "failures": [], "structure_from_the_learned_potential": {"cubic_cell_side_angstrom": 11.075, "positions_angstrom": {"In": [[10.241, 1.424, 7.656], [8.68, 6.93, 6.921], [2.165, 1.336, 5.475], [1.743, 3.438, 0.346], [0.789, 6.407, 9.012], [8.189, 10.174, 7.832], [5.906, 0.629, 5.118], [9.068, 9.392, 2.056], [9.875, 3.611, 1.931], [0.118, 4.205, 5.729], [5.201, 6.442, 3.71], [5.13, 8.131, 6.528], [0.355, 9.491, 6.911], [7.517, 5.599, 1.549], [3.865, 6.588, 0.621], [9.961, 6.711, 4.049], [1.885, 1.077, 9.06], [4.246, 3.874, 5.874], [10.078, 1.222, 4.258], [6.305, 8.946, 10.897], [2.357, 4.322, 3.266], [0.439, 6.549, 1.137]], "O": [[9.546, 1.488, 2.196], [6.768, 7.133, 9.824], [5.829, 9.646, 1.807], [3.697, 6.806, 5.65], [5.375, 1.569, 8.391], [2.305, 7.103, 10.319], [9.814, 3.452, 4.099], [4.383, 4.368, 7.87], [7.914, 0.018, 0.95], [9.732, 5.82, 8.556], [5.678, 6.469, 1.621], [1.524, 0.274, 7.213], [1.162, 5.476, 7.148], [4.239, 1.74, 5.641], [5.273, 10.291, 6.791], [9.731, 5.727, 2.162], [5.885, 8.197, 4.586], [1.638, 8.151, 7.869], [3.569, 0.29, 1.259], [9.957, 10.25, 3.804], [0.312, 2.69, 8.803], [3.797, 10.658, 8.942], [6.434, 10.222, 9.156], [7.166, 10.434, 4.062], [6.535, 6.507, 7.047], [3.349, 2.909, 1.732], [2.171, 3.45, 5.226], [5.478, 1.444, 2.679], [10.658, 10.322, 0.963], [6.624, 3.933, 9.099], [0.409, 4.829, 10.546], [0.8, 3.426, 2.184], [2.266, 5.593, 1.535], [9.186, 5.358, 5.584], [7.679, 3.523, 2.207], [0.94, 5.786, 4.373], [10.991, 8.022, 2.667], [8.965, 3.137, 7.876], [9.87, 10.732, 6.637], [4.613, 5.137, 10.351], [10.754, 7.497, 10.559], [1.715, 8.966, 5.236], [2.927, 2.62, 9.892], [8.15, 8.232, 0.606], [8.594, 5.282, 10.84], [7.192, 5.627, 3.722], [1.186, 0.502, 3.845], [11.066, 2.111, 5.876], [9.018, 8.369, 8.479], [7.797, 8.806, 6.142], [4.318, 4.622, 3.942], [3.814, 7.875, 2.738], [1.605, 10.164, 9.999], [5.379, 2.101, 0.191], [6.506, 3.646, 5.968], [4.19, 10.383, 3.91], [7.688, 1.849, 4.293], [9.367, 2.77, 11.035], [8.332, 8.09, 3.582], [9.366, 0.322, 9.286], [0.791, 1.435, 0.035], [7.407, 0.872, 6.852], [4.193, 8.729, 0.072], [2.09, 9.495, 2.06], [4.428, 7.685, 8.442], [10.635, 7.647, 5.961]], "Si": [[5.241, 10.973, 8.294], [7.358, 8.925, 4.58], [4.428, 1.755, 1.459]], "Sn": [[0.766, 9.602, 3.629], [8.843, 7.146, 10.078], [3.005, 8.776, 9.418], [5.583, 5.911, 8.705], [7.879, 3.95, 4.489], [7.443, 1.484, 2.289], [4.79, 3.208, 9.679], [7.054, 2.658, 7.615], [9.834, 4.012, 9.547], [9.684, 0.803, 0.111], [1.535, 10.85, 0.775], [1.716, 6.977, 5.893]], "W": [[4.142, 9.603, 2.358]]}}, "structure_relaxed_by_dft": {"cubic_cell_side_angstrom": 11.059, "positions_angstrom": {"In": [[10.236, 1.422, 7.634], [8.673, 6.923, 6.908], [2.168, 1.327, 5.454], [1.753, 3.448, 0.341], [0.785, 6.404, 9.004], [8.175, 10.164, 7.813], [5.898, 0.628, 5.106], [9.055, 9.374, 2.061], [9.86, 3.605, 1.911], [0.122, 4.193, 5.735], [5.191, 6.434, 3.702], [5.131, 8.121, 6.523], [0.356, 9.478, 6.907], [7.517, 5.612, 1.544], [3.858, 6.58, 0.636], [9.957, 6.693, 4.044], [1.897, 1.071, 9.046], [4.231, 3.88, 5.869], [10.047, 1.213, 4.24], [6.298, 8.948, 10.897], [2.344, 4.312, 3.262], [0.437, 6.547, 1.128]], "O": [[9.526, 1.475, 2.177], [6.751, 7.131, 9.82], [5.816, 9.636, 1.82], [3.7, 6.781, 5.658], [5.376, 1.57, 8.389], [2.295, 7.093, 10.319], [9.802, 3.454, 4.081], [4.385, 4.361, 7.867], [7.881, 0.017, 0.925], [9.719, 5.814, 8.532], [5.68, 6.473, 1.615], [1.515, 0.276, 7.198], [1.169, 5.461, 7.15], [4.234, 1.74, 5.644], [5.264, 10.279, 6.781], [9.719, 5.721, 2.153], [5.868, 8.194, 4.572], [1.642, 8.144, 7.865], [3.558, 0.288, 1.268], [9.948, 10.226, 3.8], [0.321, 2.701, 8.779], [3.785, 10.648, 8.933], [6.426, 10.207, 9.148], [7.169, 10.422, 4.043], [6.529, 6.499, 7.046], [3.349, 2.908, 1.729], [2.166, 3.445, 5.225], [5.462, 1.431, 2.693], [10.632, 10.293, 0.944], [6.633, 3.929, 9.097], [0.402, 4.822, 10.531], [0.797, 3.403, 2.178], [2.254, 5.575, 1.531], [9.174, 5.341, 5.585], [7.653, 3.52, 2.179], [0.944, 5.779, 4.374], [10.983, 8.007, 2.662], [8.954, 3.131, 7.85], [9.854, 10.711, 6.613], [4.605, 5.123, 10.353], [10.733, 7.503, 10.54], [1.723, 8.951, 5.233], [2.939, 2.612, 9.882], [8.136, 8.208, 0.621], [8.588, 5.278, 10.817], [7.179, 5.62, 3.716], [1.194, 0.499, 3.81], [11.051, 2.096, 5.849], [9.01, 8.367, 8.467], [7.777, 8.789, 6.136], [4.308, 4.614, 3.932], [3.796, 7.849, 2.736], [1.597, 10.145, 9.997], [5.388, 2.081, 0.202], [6.491, 3.648, 5.954], [4.156, 10.373, 3.925], [7.679, 1.847, 4.279], [9.328, 2.761, 11.0], [8.325, 8.063, 3.582], [9.356, 0.318, 9.26], [0.786, 1.444, 0.031], [7.399, 0.876, 6.835], [4.186, 8.729, 0.084], [2.089, 9.467, 2.043], [4.418, 7.674, 8.438], [10.624, 7.637, 5.959]], "Si": [[5.233, 10.962, 8.286], [7.347, 8.91, 4.568], [4.42, 1.744, 1.466]], "Sn": [[0.777, 9.58, 3.623], [8.824, 7.143, 10.059], [3.002, 8.765, 9.419], [5.569, 5.906, 8.703], [7.871, 3.948, 4.483], [7.417, 1.489, 2.27], [4.803, 3.2, 9.68], [7.041, 2.663, 7.597], [9.819, 4.007, 9.522], [9.66, 0.797, 0.1], [1.515, 10.846, 0.783], [1.722, 6.962, 5.897]], "W": [[4.121, 9.591, 2.365]]}}, "run_times": ["r²SCAN response to a field in our DFT code, 4 runs (97 to 104 atoms): 27 to 38 s each on one H100."]}